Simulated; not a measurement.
{"formula": "YMg6Al", "space_group": "Amm2", "property": "optical response and colour of a metal", "method": {"name": "r²SCAN", "program": "dft", "known_error": "In our tests on 21 metals, its reflectance near 633 nm missed the measured one by 4 percentage points in the median, but by 19 to 28 in copper, TiN and AuAl₂, and in an earlier test by 38 in VN."}, "notes": ["The spectrum is that of independent particles, without local fields or spin–orbit coupling. The free electrons' damping isn't calculated, but taken as 0.1 eV. The transitions between bands are smeared by 0.1 eV, and their lifetimes, which would smooth peaks and dips, are left out.", "A reflectance is a flat surface's at normal incidence, and the colour is that of its mirror reflection in daylight. They and ε are means over polarisations. The film is free-standing and has that mean ε, and the sunlight is AM1.5G. The sphere is far smaller than the wavelength, and a value for a range is a mean over photon energy.", "The lowest plasmon is taken as the first energy at which ε₁ rises through zero with an ε₂ under 2, or under 5 if that zero is sharp. The strongest peak of energy loss can lie far higher. Over 8 eV ε₁ often grazes zero, so the plasmon can be many eV wide, and another zero could have counted. Its energy hasn't been tested against measurement."], "caution": "The crystal's structure or ground state is in some doubt; see the notes after the results.", "values": {"unscreened_plasma_energy_of_free_electrons_eV": 4.72, "least_unscreened_plasma_energy_over_polarisations_eV": 4.49, "polarisation_of_plasmon_and_onset": "along c", "lowest_plasmon_eV": 11.72, "interband_onset_eV": null, "reflectance_percent": {"450 nm": 68, "550 nm": 73, "633 nm": 76, "650 nm": 76}, "permittivity_at_633_nm": {"ε1": -19, "ε2": 18}, "interband_ε2": {"0.5 eV": 101, "0.75 eV": 76, "1 eV": 46, "1.25 eV": 42, "1.5 eV": 35, "2 eV": 17, "3 eV": 9.0, "5 eV": 2.4}, "plasmonic_quality_−ε1/ε2_at_633_nm": 1.1, "colour_CIELAB": {"L*": 88, "a*": 1, "b*": 4, "C*": 4}, "sunlight_absorbed_by_an_opaque_piece_percent": 25, "daylight_through_a_10_nm_film_percent": 24, "width_of_hyperbolic_range_eV": 0.0, "absorption_of_a_small_sphere_in_water_um2_per_um3": {"400 to 700 nm": 15, "700 to 1350 nm": 2.8}, "mean_interband_ε2_from_800_to_2500_nm": 57}, "structure": {"cell": {"a": 5.055, "b": 6.217, "c": 11.72}, "sites": [["Y", "2a", 0, 0, 0], ["Mg", "2b", 0.5, 0, 0.1621], ["Mg", "2b", 0.5, 0, 0.636], ["Mg", "4d", 0, 0.2473, 0.7464], ["Mg", "4e", 0.5, 0.2491, 0.3974], ["Al", "2a", 0, 0, 0.4817]], "relaxed_in": "r²SCAN", "starting_structure": "a calculated one from the Alexandria database"}, "ground_state": {"method": "r²SCAN", "program": "dft", "energy_above_hull_meV_per_atom": 107, "magnetic_order": "none"}, "notes_on_the_results": {"notes": ["The free electrons' plasma energy is 4.72 eV (4.5 along a, 4.6 along b and 5.0 along c). The plasmon is given for light polarised along c, where the crystal conducts best. With the transitions between bands, the lowest plasmon lies at 11.72 eV, where that polarisation's ε₁ rises through zero and ε₂, with the free electrons' part, is 0.13.", "For light polarised along c, the ε₂ of the transitions between bands is already over 1 at 0.3 eV, the lowest energy that is looked at, so no onset is given. A clear window, in which it stays under 1 just above the plasmon, is looked for only where the plasmon lies under 5 eV.", "At 633 nm, depending on the polarisation, it reflects 78% along a, 73% along b and 76% along c, a contrast of 5 points.", "The absorption of a small sphere of it in water has no strong, clear peak between 0.5 and 5 eV, but rises to 164 μm² per μm³ by 5 eV. The sphere's plasmon needs ε₁ near −3.5 and a small ε₂.", "From 1.13 eV to 1.29 eV, ε₁ is negative for one polarisation and positive for another. But to count as hyperbolic it has to be larger in size than ε₂ in both, and no such range is 0.05 eV wide. Within that stretch it comes nearest at 1.20 eV, where ε is 3.7 + 47i along a, −30 + 40i along b and −34 + 42i along c.", "The remaining notes are on the crystal's structure and ground state.", "Learned potentials relaxed some other structures of this formula and put them higher, and DFT didn't calculate them, so one may still be lower."]}, "run_times": {"this_property": ["r²SCAN single point with independent-particle optics (8 atoms, 336 k-points, 168-point k-mesh for the optics, 98 bands, k·p interpolation between the k-points): 1.7 min on 4 vCPUs (Intel Xeon)."]}}